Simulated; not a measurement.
{"formula": "Cd3SiO5", "space_group": "P4/nmm", "property": "point defect", "of": {"defect": "P on Si's site"}, "method": {"name": "r²SCAN supercell at one k-point, searched from several starting structures in PBEsol, corrected for its size, and set against HSE06's band edges", "program": "VASP 6.6.1, with our DFT code for the band edges and the permittivity, and pydefect 0.10.1 for the correction"}, "notes": ["Charges from +1 to −1 were calculated, in a supercell of 72 atoms whose images lie 10.0 Å apart. There, at one mean-value k-point, away from Γ, VASP relaxed ten defect structures with PBEsol, and then, with r²SCAN, the best at each charge that the defect held. A relaxation stops, often at its first step in the second functional, once it is predicted to gain under 4 meV more in the first or 8 meV in the second, and that gain is counted. One that runs out of steps may have up to 50 meV left. The size correction (after Kumagai and Oba) uses a static permittivity of 9.4 to 19.2 by axis.", "O₂ is taken as no richer than at 1000 K and 1 bar, and all else is at 0 K.", "The remaining notes are on the crystal's structure and ground state.", "The gap of an oxide of Zn, Cd, In or tetravalent Sn in r²SCAN is often half the real one."], "caution": "Some of these results are doubtful; see the notes after them.", "values": {"host_band_gap_eV": 2.52, "stable_charges": [1, 0], "transition_levels": [{"charges": "+1/0", "above_valence_band_eV": 2.5, "below_conduction_band_eV": 0.02, "kind": "shallow donor"}], "formation_energy_with_fermi_level_at_valence_band_top_eV": {"+1": -2.7, "0": -0.2}, "formation_energy_with_fermi_level_in_mid_gap_eV": -1.44, "growth_for_these_energies": {"favours_the_defect": "most", "chemical_potentials_from_elements_at_0_K_eV": {"P": -3.23, "Si": -4.46}, "in_equilibrium_with": ["elemental Cd", "solid Cd₂SiO₄ from the Materials Project", "solid Cd₃(PO₄)₂ (structure by analogy)"]}}, "structure": {"origin_choice": 2, "cell": {"a": 6.827, "c": 4.997}, "sites": [["Cd", "2c", 0.25, 0.25, 0.4647], ["Cd", "4d", 0, 0, 0], ["Si", "2b", 0.75, 0.25, 0.5], ["O", "2c", 0.25, 0.25, 0.8938], ["O", "8i", 0.25, 0.5607, 0.3008]], "relaxed_in": "r²SCAN", "starting_structure": "a calculated one from the Materials Project"}, "ground_state": {"method": "r²SCAN", "program": "our DFT code", "energy_above_hull_meV_per_atom": 1, "magnetic_order": "none"}, "notes_on_the_results": {"notes": ["Its formation energy is below zero at every Fermi level, so either the crystal takes up this defect in bulk, or a competing phase that would limit it isn't listed.", "Aligned by the mean electrostatic potential, HSE06's valence-band top lies 0.70 eV below r²SCAN's, and its conduction-band bottom 0.27 eV above r²SCAN's, whose gap is 1.54 eV with the supercell's settings. Unless it is said below, a deep level stays put while those edges move, so its depth changes by that edge's shift.", "The level (+1/0) is shallow: no deeper state of its electron was found by a search that began in PBEsol, and a hydrogen-like model with a calculated band mass of 0.28 free-electron masses binds it by roughly 0.017 eV.", "At a charge of +1, it has 4 O at 1.54 Å, where Si had 4 O at 1.63 Å.", "At a charge of −1 the extra electrons spread widely from each of the search's usual starting structures that settled in PBEsol, whose conduction band lies too low. So three distorted starting structures were relaxed again at a k-point where that band lies 1.10 eV higher. The lowest structure that kept those electrons localised was relaxed in r²SCAN at the usual k-point, and kept them there too.", "With the Fermi level at the valence-band top, the formation energy is 6.39 eV at a charge of −1. By these runs that charge is never stable, and in a larger cell the defect may not keep it.", "Only the nearest neighbours are listed, so longer bonds may be left out. HSE06 often makes so wide a gap too narrow, by a few tenths of an eV or, in the widest, by over 2 eV, so levels may lie further from one edge or both than is given, and one just inside the true gap may be missed. The edges' error also passes into the formation energies of charged states, and of those with a shallow or localised carrier."], "on_the_method": {"known_error": "Twenty donors' levels were 0.15 eV from measured ones on average, but the seven deeper than 0.1 eV were 0.4 off and the worst 1.4; formation energies were 0.5 eV off for Schottky and Frenkel pairs, nearly all in halides, and a like calculation of neutral oxygen vacancies was 0.8 eV off."}}, "run_times": {"this_property": ["Our DFT code, r²SCAN single point (18 atoms, 48 k-points): 8 s on 4 vCPUs (Intel Xeon 6975P-C).", "Our DFT code, HSE06 single point with band energies (18 atoms, 54 k-points, bands at 1 k-point): 34 s on 16 vCPUs (AMD EPYC).", "Our DFT code, r²SCAN single point with band energies (18 atoms, 108 k-points, bands at 4 k-points): 18 s on 4 vCPUs (AMD EPYC).", "Our DFT code, r²SCAN DFPT Γ-point phonons, permittivity and Born charges with their ground state (18 atoms, 72 k-points, further k-points of its own for the field's response): 83 s on 16 vCPUs (AMD EPYC).", "pydefect, finite-size charge corrections, 10 runs: 2 to 3 s each on 4 vCPUs, summing to 26 s.", "Its runs, timed or not, include those on the perfect crystal, and any on an element, but not those behind its hull of competing phases."]}}